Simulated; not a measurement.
{"formula": "ScZr6In", "space_group": "P4/mmm", "property": "relaxed structure and formation energy", "method": {"name": "r²SCAN", "program": "dft", "known_error": "On alloys and other crystals with few anions or none in our tests, it missed measured formation enthalpies by 0.05 eV per atom and volumes by 1.5% on average. Its competing phases and elements may have used any of our builds. Put on one zero, their energies agreed within 0.13 meV per atom in nine of ten, but about one magnetic run in fifty ended in another state."}, "notes": ["A learned potential took the relaxation's first steps, and DFT finished it. No distortion of lower symmetry was looked for, except any that an order of spins or orbitals brings, so the crystal may be unstable against one.", "The hull is built from a list of measured and predicted phases of these elements, in the same method. Most of those were relaxed by a learned potential and then loosely by DFT, which in a few left the potential's cell as it was.", "In our tests the cohesive energies of 22 transition metals missed by 0.4 eV per atom on average, and a compound carries its elements' errors in proportion.", "The states at the Fermi level are averaged over about 0.1 eV.", "A label such as Zr1 counts that element's sites, in the structure's order.", "The formation energy is relative to hcp Sc (ferromagnetic in r²SCAN, unlike the real metal; the moments lower that metal by about 40 meV per Sc atom), ω-Zr (lower in r²SCAN than its usual form) and tetragonal In.", "Our list of phases has no other structure of this formula, so none was compared."], "values": {"formation_energy_eV_per_atom": -0.111, "energy_above_hull_meV_per_atom": 56, "cohesive_energy_eV_per_atom": 5.18, "band_gap_eV": 0.0, "states_at_fermi_level_per_eV_per_atom": 1.05, "unenhanced_sommerfeld_coefficient_mJ_per_K2_per_mol_of_atoms": 2.48, "density_g_per_cm3": 6.39, "volume_Å3_per_atom": 22.97, "magnetic_order": "none", "dimensions_of_bonding": 3, "is_polar": false, "nearest_neighbours_Å": {"Sc–Zr": 3.18, "Zr–In": 3.18, "Zr–Zr": 3.18}, "neighbours": {"Sc": "12 Zr (4 at 3.18 and 8 at 3.21 Å) [cuboctahedron]", "Zr1": "4 Sc at 3.18 Å and 8 Zr at 3.21 Å [cuboctahedron]", "Zr2": "4 In at 3.18 Å and 8 Zr at 3.18 Å [cuboctahedron]", "Zr3": "8 Zr (6 at 3.18 and 2 at 3.21 Å), 2 In at 3.18 Å and 2 Sc at 3.21 Å [cuboctahedron]", "In": "12 Zr at 3.18 Å [cuboctahedron]"}, "lowest_mixture_of_other_formulas": [{"formula": "ScZr8", "space_group": "P6/mmm", "share_of_atoms": 0.533, "formation_energy_eV_per_atom": -0.02, "structure_is_by_analogy": true}, {"formula": "Zr3In", "space_group": "Pm-3m", "share_of_atoms": 0.368, "formation_energy_eV_per_atom": -0.298, "structure_is_from": "the Materials Project"}, {"formula": "Sc2In", "space_group": "P6_3/mmc", "share_of_atoms": 0.099, "formation_energy_eV_per_atom": -0.477, "structure_is_from": "the Materials Project"}], "energy_above_that_mixture_meV_per_atom": 56}, "structure": {"cell": {"a": 4.496, "c": 9.094}, "sites": [["Sc", "1a", 0, 0, 0], ["Zr", "1c", 0.5, 0.5, 0], ["Zr", "1d", 0.5, 0.5, 0.5], ["Zr", "4i", 0, 0.5, 0.2519], ["In", "1b", 0, 0, 0.5]], "relaxed_in": "r²SCAN", "before_relaxation": {"source": "a calculated one from the Alexandria database", "space_group": "P4/mmm", "cell": {"a": 4.495, "c": 9.07}, "sites": [["Sc", "1a", 0, 0, 0], ["Zr", "1c", 0.5, 0.5, 0], ["Zr", "1d", 0.5, 0.5, 0.5], ["Zr", "4i", 0, 0.5, 0.2508], ["In", "1b", 0, 0, 0.5]]}}, "notes_on_the_results": {"notes": ["No lower state came from starting with parallel or opposed spins. The first, coarse run had moments, which died in the relaxation."]}, "run_times": {"relaxation_and_ground_state": ["The learned potential PET-MAD, first guess at the structure, which DFT may not use (8 atoms): 20 s on 4 vCPUs (Intel Xeon).", "r²SCAN single point, 19 runs: from 6 s (8 atoms, 196 k-points, light settings) to 43 s (16 atoms, 98 k-points, spin-polarised, light settings) on 4 vCPUs, summing to 5.8 min.", "r²SCAN relaxation, 2 runs (8 atoms, 196 k-points, spin-polarised, 5 steps): 11 to 15 s each on 16 vCPUs (AMD EPYC).", "r²SCAN single point with band energies (8 atoms, 216 k-points, bands at 126 k-points): 26 s on 4 vCPUs (AMD EPYC).", "Together these used 33 vCPU-minutes."]}}